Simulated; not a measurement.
{"material": "amorphous Al₃O₃N", "defect": "interstitial O", "method": "These results are calculated by density functional theory, in the hybrid HSE06 unless a key names another functional. The film is modelled by 6 periodic cells, with no surface, which were chosen from 12 for a low energy and a wide gap. First the learned potential PET-MAD-S 1.6 quenched them from the melt at about 60 K/ps, with springs to keep hot anions from pairing. r²SCAN then aged each by keeping whichever of over 100 local disturbances lowered it, and r²SCAN+rVV10 relaxed it to zero stress. Plain r²SCAN then relaxed its atoms once more. Each site is a random hollow of a cell. The film only relaxes about the defect, and isn't melted or annealed with it. The search can move the defect by a bond or more, and to another place at each charge. Our plane-wave PAW DFT code relaxed each charge at fixed volume and spin, first in r²SCAN (500 eV) from distorted starts and from the neighbouring charges' structures, and then in HSE06 (450 eV) from the best of those, at the k-point (¼, ¼, ¼), with Γ too for the band edges. Spin–orbit coupling and zero-point motion are left out. Charged cells have Kumagai and Oba's correction, and vertical levels that of Gake et al., both in our own code, with the film's dielectric constants from perturbation theory in r²SCAN, at Γ in one to three of its cells.", "known_error": "In our tests, mostly on vacancies, H and main-group guests in oxides and nitrides, a site's thermodynamic level in HSE06 moved by 0.05 eV in VASP at the same structures (root mean square), by 0.2 in a cell four times as large, and by 0.2 with 60% more starts, which moved a mean of six sites by 0.1. Most hardly moved, and a few by 1 eV or more. Those starts moved HSE06's vertical levels by 0.4 eV, and formation energies in both HSE06 and r²SCAN by 0.2, apart from two sites in Si₃N₄. Where we compared them, HSE06's gaps of such cells lay from about 1.5 eV under measured ones (SiO₂ and AlN) to about 1 over (Nb₂O₅), so whether a level near an edge is in a real film's gap isn't settled.", "check_against_measurements": "We found no measured level of an identified defect in an amorphous nitride. In HSE06, eleven vertical levels in amorphous oxides were 0.9 eV from measured absorption, photoemission and detrapping energies (root mean square), which misses our bar of 0.6, though an absorption also has the attraction that these leave out. The error in a change was 1.2 eV, against 2.1 for predicting none. HSE06's thermodynamic levels in two silicate glasses failed against redox potentials in melts: under 80% of pairs were in order, and changes were worse than predicting none. A melt compensates each charge and these cells don't, and the errors follow the defect's charge, by about 1 eV for each unit.", "definitions": "A level is the Fermi level at which two relaxed charges are equal in energy, whatever barrier lies between them. A vertical level keeps the atoms of its first charge, and has no attraction between electron and hole. Each method's edges are its own highest filled and lowest empty levels of the same cell with nothing added. They can be tail states, and they and the film's own traps can lie on the miscoordinated atoms that a fast quench leaves. U is the level at which a charge gains an electron less that at which it loses one. It is given only at sites where every carrier is on or beside the defect, so its mean needn't be the difference of the mean levels. A carrier counts as spread if under about half of it lies in a sphere of 15 atoms' volume. So small a cell can't hold a shallow, hydrogen-like state. A state with no unpaired electron is spin-restricted. Each method has its own state of each charge, which is the lowest that it found, except that one with a spread carrier has to be 0.7 eV lower to count, and one with a carrier trapped elsewhere 0.5 eV. Charges that weren't tried can be lower, as the film itself can trap further carriers. A bond is any contact within 0.45 Å of the covalent radii's sum that no third atom bridges at over 80°. Formation energies have the Fermi level at the method's own valence edge, and exchange atoms with O₂ molecules. They leave out what the glass itself gained, where undoing the defect shows a gain. An atom's spin or share is that in its Voronoi cell.", "charges_tried": ["+1", "0", "−1", "−2"], "site": "4 of 6", "place_angstrom": [2.27, 2.73, 4.01], "the_host_cells_atoms_by_number_of_bonds_in_r2scan": {"Al": {"4": 29, "5": 16, "6": 3}, "N": {"4": 16}, "O": {"2": 1, "3": 42, "4": 5}}, "structure_before_relaxing_made_from_the_r2scan_host": {"lattice_angstrom": [[10.867, 0.032, 0.323], [0.03, 10.801, -0.168], [0.323, -0.176, 10.201]], "positions_angstrom": {"Al1": [8.42, 8.91, 3.01], "Al2": [0.63, 2.0, 0.18], "Al3": [10.52, 3.15, 3.04], "Al4": [3.74, 2.81, 6.39], "Al5": [0.48, 2.15, 5.44], "Al6": [8.41, 2.18, 0.56], "Al7": [3.02, 9.29, 7.43], "Al8": [0.79, 8.42, 1.9], "Al9": [9.64, 0.37, 3.91], "Al10": [4.62, 0.62, 4.37], "Al11": [5.89, 6.24, 8.7], "Al12": [7.12, 0.66, 9.19], "Al13": [9.98, 8.2, 4.77], "Al14": [3.56, 6.54, 3.0], "Al15": [8.2, 8.59, 8.22], "Al16": [5.69, 3.24, 8.76], "Al17": [5.46, 9.63, 2.67], "Al18": [10.38, 7.27, 10.14], "Al19": [1.35, 10.23, -0.14], "Al20": [2.68, 3.59, 2.05], "Al21": [4.5, 5.79, 6.05], "Al22": [10.77, 0.24, 8.13], "Al23": [1.92, 7.55, 5.52], "Al24": [1.2, 6.35, 7.61], "Al25": [5.73, 9.75, 7.4], "Al26": [9.29, 10.25, 0.43], "Al27": [5.04, 4.09, 3.75], "Al28": [6.62, 2.37, 5.86], "Al29": [2.7, 4.02, 9.02], "Al30": [7.94, 3.29, 3.18], "Al31": [1.66, 10.26, 5.07], "Al32": [8.18, 10.51, 6.19], "Al33": [10.55, 4.17, 10.3], "Al34": [7.48, 7.21, 5.86], "Al35": [1.64, 0.78, 2.92], "Al36": [6.42, 7.04, 2.78], "Al37": [2.02, 4.36, 4.89], "Al38": [6.06, 8.9, 0.35], "Al39": [4.64, 8.32, 5.11], "Al40": [8.88, 5.59, 8.17], "Al41": [1.63, 6.01, 0.58], "Al42": [3.98, 1.18, 9.07], "Al43": [7.18, 4.75, 0.64], "Al44": [5.55, 2.03, 1.54], "Al45": [8.78, 2.62, 7.37], "Al46": [3.51, 8.38, 0.39], "Al47": [9.34, 6.14, 2.41], "Al48": [10.34, 5.14, 5.7], "N49": [0.23, 3.69, 4.44], "N50": [5.63, 1.62, 9.89], "N51": [10.05, 7.76, 2.96], "N52": [3.91, 2.9, 8.22], "N53": [7.1, 3.12, 1.54], "N54": [10.97, 0.22, 9.98], "N55": [10.61, 5.93, 0.98], "N56": [6.92, 8.76, 1.93], "N57": [2.43, 7.35, 1.59], "N58": [1.17, 5.76, 5.88], "N59": [7.54, 6.77, 7.94], "N60": [4.01, 4.24, 5.27], "N61": [8.91, 9.77, 4.66], "N62": [9.94, 2.92, 1.15], "N63": [0.44, 0.64, 4.34], "N64": [1.34, 2.36, 2.03], "O65": [7.81, 0.49, 0.48], "O66": [2.09, 2.67, 5.9], "O67": [2.11, 5.72, 8.95], "O68": [8.9, 4.61, 9.66], "O69": [4.2, 10.71, 7.72], "O70": [7.63, 6.11, 1.67], "O71": [6.78, 3.27, 7.34], "O72": [4.57, 9.62, 1.08], "O73": [3.02, 9.17, 5.45], "O74": [9.3, 10.03, 7.61], "O75": [10.4, 6.51, 8.54], "O76": [9.11, 2.01, 3.49], "O77": [2.49, 4.97, 3.18], "O78": [5.52, 0.72, 2.81], "O79": [7.65, 7.43, 4.01], "O80": [5.82, 6.76, 5.47], "O81": [5.45, 9.88, 4.54], "O82": [2.95, 9.04, 9.32], "O83": [6.18, 4.7, 9.68], "O84": [9.08, 8.48, 9.84], "O85": [1.08, 3.29, 9.18], "O86": [6.74, 9.51, 9.01], "O87": [9.31, 4.34, 6.97], "O88": [0.32, 8.61, 0.16], "O89": [7.3, 8.9, 6.58], "O90": [1.45, 10.5, 6.86], "O91": [1.86, 7.89, 7.26], "O92": [5.19, 5.62, 2.85], "O93": [9.16, 4.6, 3.26], "O94": [9.42, 10.27, 2.18], "O95": [5.35, 7.35, 9.99], "O96": [3.42, 6.83, 4.88], "O97": [2.98, 11.21, 3.88], "O98": [8.21, 1.59, 5.94], "O99": [1.47, 10.12, 1.73], "O100": [6.74, 0.4, 7.42], "O101": [2.67, 4.52, 0.56], "O102": [4.75, 7.98, 3.2], "O103": [4.67, 8.42, 7.0], "O104": [4.6, 5.6, 7.75], "O105": [4.98, 1.72, 5.66], "O106": [6.62, 3.4, 4.35], "O107": [4.33, 3.03, 2.46], "O108": [2.53, 0.9, 10.01], "O109": [0.8, 8.6, 4.63], "O110": [8.37, 2.02, 8.99], "O111": [9.38, 6.77, 5.74], "O112": [10.42, 1.8, 7.26], "O113": [2.27, 2.73, 4.01]}}, "gap_in_hse06_ev": 4.61, "gap_in_r2scan_ev": 3.72, "levels": [{"charges": "+1/0", "above_valence_edge_in_hse06_ev": 1.88, "below_conduction_edge_in_hse06_ev": 2.73, "above_valence_edge_in_r2scan_ev": 0.87}, {"charges": "0/−1", "above_valence_edge_in_hse06_ev": 1.02, "below_conduction_edge_in_hse06_ev": 3.58, "above_valence_edge_in_r2scan_ev": 0.35, "notes_on_hse06": ["Here a carrier lies mainly on the film's atoms beyond the defect's first neighbours at charge −1, in a trap that the film has anyway or that the defect made, or the defect has moved."]}, {"charges": "−1/−2", "above_valence_edge_in_hse06_ev": 1.68, "below_conduction_edge_in_hse06_ev": 2.93, "above_valence_edge_in_r2scan_ev": 1.07, "notes_on_hse06": ["Here a carrier lies mainly on the film's atoms beyond the defect's first neighbours at charge −1, in a trap that the film has anyway or that the defect made, or the defect has moved."]}, {"charges": "+1/−1", "above_valence_edge_in_hse06_ev": 1.45, "below_conduction_edge_in_hse06_ev": 3.16, "above_valence_edge_in_r2scan_ev": 0.61, "notes_on_hse06": ["Here a carrier lies mainly on the film's atoms beyond the defect's first neighbours at charge −1, in a trap that the film has anyway or that the defect made, or the defect has moved."]}], "vertical_levels": [{"from_charge": "+1", "to_charge": "0", "above_valence_edge_in_hse06_ev": 3.54, "below_conduction_edge_in_hse06_ev": 1.06}], "states_in_hse06": [{"charge": "+1", "unpaired_electrons": 1, "carriers": "on or beside the defect", "lowest_of_the_charges_tried_at_fermi_levels": "below 1.45 eV", "formation_energy_in_hse06_ev": -1.81, "formation_energy_in_r2scan_ev": -1.27, "correction_included_in_hse06_ev": 0.24, "bonds_of_the_added_O": "Al at 1.71, Al at 1.72, Al at 2.15 Å", "O_atoms_that_moved_over_1.2_angstrom_and_may_have_moved_the_defect": 1, "new_bonds_between_anions": ["N62–N64 at 1.36 Å"], "atoms_with_most_spin": [{"atom": "N64", "spin": 0.62, "from_the_added_atom_angstrom": 2.4, "bonds": "N at 1.36, Al at 1.87, Al at 1.87 Å"}, {"atom": "N62", "spin": 0.23, "from_the_added_atom_angstrom": 3.7, "bonds": "N at 1.36, Al at 1.77, Al at 1.86, Al at 1.98 Å"}], "other_minima": [{"uncorrected_energy_over_this_in_hse06_ev": 0.69, "unpaired_electrons": 1, "carriers": "some trapped elsewhere in the film"}], "unpaired_electrons_tried_in_either_method": [1, 3], "starts": {"HSE06": 2, "r²SCAN": 30}, "largest_force_ev_per_angstrom": 0.021, "relaxed_positions_of_atoms_that_moved_over_0.15_angstrom": {"Al2": [0.6, 2.05, -0.43], "Al3": [10.64, 3.19, 3.31], "Al6": [8.27, 2.17, 0.46], "Al20": [2.81, 3.68, 2.12], "Al22": [10.72, 0.14, 8.03], "Al29": [2.83, 4.16, 8.97], "Al33": [10.58, 4.36, 10.01], "Al48": [10.4, 5.18, 5.85], "N49": [0.23, 3.71, 4.63], "N62": [9.86, 2.93, 0.66], "N64": [0.06, 2.84, 1.17], "O67": [2.19, 5.84, 9.05], "O85": [1.13, 3.48, 8.89], "O93": [9.29, 4.53, 3.15], "O97": [3.01, 11.07, 3.94], "O113": [1.78, 2.45, 2.72]}}, {"charge": "0", "unpaired_electrons": 0, "carriers": "on or beside the defect", "formation_energy_in_hse06_ev": 0.06, "formation_energy_in_r2scan_ev": -0.4, "bonds_of_the_added_O": "N at 1.55, Al at 1.76, Al at 1.90 Å", "O_atoms_that_moved_over_1.2_angstrom_and_may_have_moved_the_defect": 1, "new_bonds_between_anions": ["N58–O113 at 1.55 Å"], "other_minima": [{"uncorrected_energy_over_this_in_hse06_ev": -0.12, "unpaired_electrons": 0, "carriers": "some trapped elsewhere in the film"}, {"uncorrected_energy_over_this_in_hse06_ev": 0.59, "unpaired_electrons": 0, "carriers": "some trapped elsewhere in the film"}], "unpaired_electrons_tried_in_either_method": [0, 2], "starts": {"HSE06": 3, "r²SCAN": 31}, "largest_force_ev_per_angstrom": 0.008, "relaxed_positions_of_atoms_that_moved_over_0.15_angstrom": {"Al2": [0.66, 1.8, 0.46], "Al3": [11.1, 2.46, 3.99], "Al5": [0.83, 2.96, 6.74], "Al6": [8.55, 2.17, 0.43], "Al8": [0.78, 8.39, 2.14], "Al10": [4.81, 0.8, 4.24], "Al16": [5.83, 3.14, 8.75], "Al22": [10.72, 0.23, 8.29], "Al23": [1.84, 7.84, 5.31], "Al24": [1.3, 6.52, 7.78], "Al28": [6.75, 2.48, 5.79], "Al29": [3.0, 4.4, 8.81], "Al30": [8.23, 3.35, 3.19], "Al31": [1.9, 11.11, 5.36], "Al33": [10.7, 4.22, 10.0], "Al35": [1.83, 0.61, 2.91], "Al37": [2.06, 4.7, 4.73], "Al39": [4.41, 8.62, 4.99], "Al40": [8.95, 5.68, 8.05], "Al43": [7.32, 4.72, 0.56], "Al44": [5.71, 2.1, 1.52], "Al48": [10.14, 5.12, 5.39], "N49": [0.54, 3.62, 4.98], "N51": [9.84, 7.71, 2.89], "N53": [7.33, 3.12, 1.54], "N54": [10.97, 0.1, 10.12], "N58": [0.93, 6.16, 5.28], "N62": [10.13, 2.92, 0.71], "N64": [1.44, 2.27, 2.18], "O66": [2.26, 1.96, 6.3], "O67": [2.26, 6.08, 9.16], "O68": [8.97, 4.68, 9.54], "O70": [7.68, 5.96, 1.78], "O73": [2.84, 9.46, 5.36], "O76": [9.38, 2.05, 3.55], "O77": [2.51, 5.0, 3.02], "O78": [5.63, 0.73, 2.68], "O79": [7.39, 7.6, 4.12], "O80": [6.01, 6.13, 5.67], "O81": [5.43, 10.01, 4.45], "O85": [1.16, 3.84, 8.36], "O88": [0.31, 8.55, 0.31], "O90": [1.4, 10.51, 7.04], "O91": [1.82, 7.97, 7.08], "O93": [9.3, 4.77, 3.7], "O97": [3.15, 11.52, 3.89], "O99": [1.6, 10.03, 1.71], "O101": [2.54, 4.41, 0.44], "O103": [4.62, 8.48, 6.78], "O104": [4.4, 5.57, 7.85], "O105": [5.14, 1.82, 5.59], "O106": [6.75, 3.42, 4.25], "O107": [4.46, 3.11, 2.42], "O109": [0.81, 8.45, 4.05], "O110": [8.2, 2.08, 8.97], "O112": [10.42, 1.88, 7.58], "O113": [1.65, 5.42, 6.44]}}, {"charge": "−1", "unpaired_electrons": 1, "carriers": "some trapped elsewhere in the film", "lowest_of_the_charges_tried_at_fermi_levels": "above 1.45 eV and below 1.68 eV", "formation_energy_in_hse06_ev": 1.09, "formation_energy_in_r2scan_ev": -0.05, "correction_included_in_hse06_ev": 0.23, "bonds_of_the_added_O": "Al at 1.77, Al at 1.78, Al at 1.82 Å", "O_atoms_that_moved_over_1.2_angstrom_and_may_have_moved_the_defect": 2, "atoms_with_most_spin": [{"atom": "N56", "spin": 0.84, "from_the_added_atom_angstrom": 4.6, "bonds": "Al at 1.82, Al at 1.93, Al at 1.93 Å"}], "other_minima": [{"uncorrected_energy_over_this_in_hse06_ev": 0.49, "unpaired_electrons": 1}, {"uncorrected_energy_over_this_in_hse06_ev": 0.63, "unpaired_electrons": 1, "carriers": "on or beside the defect"}], "unpaired_electrons_tried_in_either_method": [1], "starts": {"HSE06": 3, "r²SCAN": 35}, "largest_force_ev_per_angstrom": 0.029, "relaxed_positions_of_atoms_that_moved_over_0.15_angstrom": {"Al3": [10.69, 3.04, 3.11], "Al5": [0.73, 1.96, 5.49], "Al8": [0.93, 8.3, 2.01], "Al10": [3.83, 0.45, 5.34], "Al13": [9.73, 8.11, 4.85], "Al14": [3.3, 6.81, 2.95], "Al17": [4.74, 10.19, 2.63], "Al22": [10.63, 0.3, 8.31], "Al23": [1.72, 7.43, 5.25], "Al24": [1.16, 6.35, 7.46], "Al25": [5.66, 9.83, 6.99], "Al27": [5.04, 4.26, 3.8], "Al31": [1.1, 10.04, 5.44], "Al34": [7.37, 7.09, 5.94], "Al35": [1.79, 0.64, 2.93], "Al37": [1.99, 4.59, 4.69], "Al38": [5.96, 9.03, 0.34], "Al39": [4.36, 8.56, 5.08], "Al41": [1.64, 5.97, 0.43], "Al46": [3.49, 8.34, 0.17], "Al48": [10.21, 4.99, 5.49], "N49": [0.47, 3.49, 4.54], "N54": [10.92, 0.28, 10.14], "N56": [6.94, 8.57, 1.81], "N57": [2.52, 7.29, 1.23], "N58": [0.99, 5.76, 5.72], "N60": [3.78, 4.29, 5.26], "N63": [0.54, 0.48, 4.35], "N64": [1.45, 2.28, 2.08], "O66": [2.48, 1.7, 5.86], "O67": [2.0, 5.59, 8.8], "O69": [4.11, 10.75, 7.56], "O70": [7.66, 6.0, 1.87], "O72": [4.42, 9.66, 0.95], "O73": [2.85, 9.63, 5.43], "O74": [9.19, 10.11, 7.7], "O77": [2.42, 5.06, 3.03], "O78": [5.85, 0.63, 2.48], "O79": [7.44, 7.68, 4.13], "O80": [6.04, 6.09, 5.48], "O81": [5.28, 10.1, 5.16], "O90": [1.25, 10.34, 7.17], "O91": [2.04, 7.75, 7.04], "O92": [5.02, 5.87, 2.9], "O93": [9.36, 4.65, 3.56], "O96": [3.51, 6.94, 4.99], "O97": [1.82, 7.78, 3.51], "O102": [4.7, 8.41, 3.28], "O107": [4.45, 3.18, 2.43], "O109": [0.29, 8.52, 5.37], "O111": [9.17, 6.6, 5.7], "O113": [3.41, 0.33, 3.57]}}, {"charge": "−2", "unpaired_electrons": 0, "lowest_of_the_charges_tried_at_fermi_levels": "above 1.68 eV", "formation_energy_in_hse06_ev": 2.76, "formation_energy_in_r2scan_ev": 1.02, "correction_included_in_hse06_ev": 0.52, "bonds_of_the_added_O": "Al at 1.76, Al at 1.78, Al at 1.95 Å", "O_atoms_that_moved_over_1.2_angstrom_and_may_have_moved_the_defect": 2, "unpaired_electrons_tried_in_either_method": [0], "starts": {"HSE06": 3, "r²SCAN": 16}, "largest_force_ev_per_angstrom": 0.019, "relaxed_positions_of_atoms_that_moved_over_0.15_angstrom": {"Al1": [8.26, 9.02, 3.04], "Al3": [10.72, 3.01, 3.1], "Al5": [0.75, 1.94, 5.46], "Al8": [0.91, 8.29, 2.01], "Al10": [3.88, 0.42, 5.22], "Al13": [9.68, 8.11, 4.82], "Al14": [3.31, 6.84, 2.96], "Al17": [5.05, 10.07, 2.59], "Al22": [10.63, 0.29, 8.3], "Al23": [1.67, 7.41, 5.25], "Al24": [1.14, 6.35, 7.47], "Al25": [5.65, 9.81, 6.99], "Al27": [5.06, 4.3, 3.81], "Al31": [1.11, 10.02, 5.42], "Al34": [7.37, 7.07, 5.94], "Al35": [1.88, 0.6, 2.9], "Al36": [6.28, 7.23, 2.88], "Al37": [2.0, 4.59, 4.7], "Al39": [4.31, 8.52, 5.09], "Al41": [1.65, 5.99, 0.43], "Al44": [5.67, 2.12, 1.55], "Al46": [3.52, 8.38, 0.19], "Al48": [10.2, 4.98, 5.47], "N49": [0.48, 3.48, 4.52], "N53": [7.25, 3.18, 1.54], "N54": [10.92, 0.27, 10.12], "N56": [6.74, 8.83, 2.0], "N57": [2.53, 7.3, 1.24], "N58": [0.98, 5.74, 5.73], "N60": [3.78, 4.27, 5.28], "N63": [0.57, 0.46, 4.31], "N64": [1.49, 2.26, 2.08], "O66": [2.5, 1.67, 5.81], "O67": [1.99, 5.59, 8.8], "O70": [7.68, 6.06, 1.81], "O72": [4.44, 9.7, 0.92], "O73": [2.85, 9.63, 5.43], "O76": [9.25, 2.03, 3.58], "O77": [2.43, 5.07, 3.03], "O78": [5.89, 0.77, 2.56], "O79": [7.46, 7.62, 4.15], "O80": [6.02, 6.07, 5.53], "O81": [5.3, 10.04, 5.15], "O82": [2.84, 9.03, 9.22], "O90": [1.25, 10.34, 7.15], "O91": [2.0, 7.77, 7.04], "O92": [5.04, 5.89, 2.91], "O93": [9.35, 4.67, 3.56], "O96": [3.46, 6.9, 5.05], "O97": [1.79, 7.75, 3.52], "O102": [4.57, 8.32, 3.32], "O107": [4.46, 3.23, 2.43], "O109": [0.25, 8.53, 5.35], "O111": [9.17, 6.59, 5.72], "O113": [3.5, 0.24, 3.49]}}]}